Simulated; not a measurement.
{"series": "Guests put into the same voids of amorphous Ti₄₂C₁₇N₄₁, in which only the guest changes", "guest": "Al", "host": "amorphous Ti₄₂C₁₇N₄₁", "what": "One extra Al atom, put in turn into each cell's roomiest void and the roomiest that lies 4.5 Å or more from that, and the lowest way that was found out of the place in which it comes to rest. That can be the site of a host atom, which it has pushed away. These are single hops, often uphill or with neighbours moving too, and not a path across the film.", "method": "Plane-wave PAW DFT in our DFT code, in neutral cells at the host's own lattice, with a Gaussian smearing of 0.1 eV and no vibrational terms. r²SCAN relaxed the atoms to about 0.025 eV/Å, and ran climbing-image elastic bands to 0.06, at the one k-point (¼, ¼, ¼) and without the program's default test that a top has only one unstable direction. Its energies are single points with a search for lower electronic states, on a shifted 2×2×2 mesh, with a smooth cutoff centred on 510 eV, and are extrapolated to no smearing. PBEsol and RPBE have the same structures, scaled to the host's volume in that functional, with no relaxation or search of their own, so a very low barrier can come out negative. They start from r²SCAN's state, or for a foreign guest from V to Ni afresh, with a moment on it.", "search": "The learned potential PET-MAD-S 1.6 let the guest fall, up to six times, to any lower state that it found within 2 Å or behind a barrier under 0.3 eV. It then pulled it in up to 16 directions until it rested in a well 2 Å or more away, and relaxed up to six of those paths. r²SCAN ran up to four of the lowest. From r²SCAN's start, another learned potential then made bands to up to 32 points around the guest, and r²SCAN ran up to three of the lowest. Where r²SCAN met a lower start, both searches proposed again from there, for up to six rounds in all. r²SCAN's lowest band from the last start that moves the guest 1.8 Å or more is given, with any that ends in a well preferred.", "definitions": "The solution energy is the cell's with the guest, less the host's and that of an atom of the guest's element. Where the host relaxed to a lower state once the guest was taken out, that state is the reference (host_settled_by_eV). The barrier is the path's top over its start, and the top over the element is the sum of those two. Any settling of the glass along the path counts in its top and end. Where the guest's resting place includes the chief moves of a still lower state, which the same cell reached once a guest was taken out in another run, that one is the reference (host_settled_in_another_run_by_eV). An element's reference is its crystal, relaxed in each functional: face-centred cubic Al. A rate is (kT/h) exp(−barrier/kT), with that prefactor assumed, for a guest that is already at the start. It ignores the hop back, and so is no rate of diffusion. Neighbours lie within 0.45 Å of the sum of the two covalent radii. Charges and volumes are Bader's, and are null where the program warned of unstable basins at or beside the guest, and for Be, whose charges proved erratic. Moments are Hirshfeld's, and in a host that is otherwise no magnet a small one on the cell alone may be an artefact. atoms_near lists those within 3.6 Å of the guest, by their x, y and z from it in Å. band is at the one k-point, and gives each image's distance of the guest from its start in Å, and its energy in eV. Of the other bands, an unfinished one was usually stopped as too high, so its top is no saddle, and one to no well ends under 0.05 eV below its top. band's_warnings are the program's own codes. estimated_change_at_a_relaxed_volume_eV comes from the pressures and the bulk modulus, and isn't included in any value.", "lab_check": "This missed its check. It rests on three loose measurements of Cu's activation energy, with a mark of 25% on average. The last probably includes the energy of solution, and our mean top over the element is 58% under it. We found no value that we could use for amorphous Ta–N, Ta–Si–N, Ti–Si–N, W–N or a carbide. In 32 scored cases in metallic glasses the same barrier was on average 53% off, and too low in all. So these single hops' barriers and rates shouldn't be taken for those of long-range diffusion. No solution energy was checked.", "known_errors": "Sites differ, so in nitrides and carbides a case's mean solution energy has a standard error of about 0.24 eV (34% of its typical size), and its mean barrier one of 0.23 eV (18%). In other hosts those are 0.16 eV (26%) and 0.18 eV (16%). A missed path leaves a barrier too high, and a missed site leaves a solution energy too high and usually its barrier too low. A settling of the glass that no run exposed counts as binding, and leaves a solution energy too low. The later rounds of the search lowered the first round's top by over 0.1 eV in 161 of 791 voids. In 5% of hops the motion across the top is chiefly the host's, so the barrier of the guest's own step may differ. In 15 cases, a search twice as hard from another seed moved 90 solution energies by a mean of 0.24 eV (31% of their mean size): 22 down and 14 up by over 0.1 eV, and at worst by 2.0. It moved 88 barriers by a mean of 0.29 eV (22% of their mean size): 22 down and 24 up by over 0.1 eV, and at worst by 2.5. It moved those 15 cases' mean barriers by a mean of 0.16 eV (12% of their mean size). Going from the one k-point to the mesh moved 1309 barriers of voids and vacancies by a mean of 0.05 eV (5% of their mean size), and a 3×3×3 mesh then moved 16 voids' barriers by a mean of 0.02 eV (1% of their mean size). VASP's r²SCAN, on the same structures, differed from 23 barriers by a mean of 0.005 eV (0.5% of their mean size). The test of a top's order left 13 voids' barriers unchanged, 12 of them in metallic glasses. Three more, in trial cells of nitrides, gave no comparison, as the repeat found a lower start. No larger cell was tried.", "the_host": {"cells": "3 periodic cells with no surface, chosen from four or five for a low energy and no strong Bragg peak, though so small a cell can be partly ordered or demixed. Learned potentials quenched them from the melt (NEP89, under 1 GPa, at about 100 K/ps; PET-MAD-S 1.6 at about 800 K/ps), with springs to keep hot anions from pairing. The learned PET-MAD-S 1.6 annealed each briefly and kept whichever of 380 or more local disturbances, swaps of unlike atoms among them, lowered it, and r²SCAN relaxed it to about zero stress. Such a glass can still settle further, and a deposited film can be more porous, less pure or crystalline.", "atoms_in_a_cell": {"C": 20, "N": 50, "Ti": 50}, "in_r²SCAN_without_spin": {"density_g_cm3": 4.28, "one_cell's_rough_bulk_modulus_GPa": 150, "states_at_the_Fermi_level_per_eV_and_atom": 0.25, "mean_Bader_charges_e": {"C": -0.75, "N": -1.59, "Ti": 1.89}}}, "over_the_voids": {"solution_energy_eV": {"count": 6, "mean": {"r²SCAN": -0.79, "PBEsol": -1.14, "RPBE": -0.52}, "r²SCAN's_range": [-1.78, -0.3], "r²SCAN's_standard_error": 0.21, "methods'_agreement_beyond_0.05_eV": {"on_each_member's_sign": {"agree": 5, "disagree": 1}, "on_each_pair's_order": {"agree": 11, "disagree": 2, "too_close_to_tell": 2}}}, "barrier_eV": {"count": 6, "mean": {"r²SCAN": 1.38, "PBEsol": 1.31, "RPBE": 1.26}, "r²SCAN's_range": [0.64, 1.97], "r²SCAN's_standard_error": 0.23, "methods'_agreement_beyond_0.05_eV": {"on_each_member's_sign": {"agree": 6, "disagree": 0}, "on_each_pair's_order": {"agree": 14, "disagree": 1}}}, "top_over_the_element_eV": {"count": 6, "mean": {"r²SCAN": 0.59, "PBEsol": 0.17, "RPBE": 0.74}, "r²SCAN's_range": [-0.32, 1.22], "r²SCAN's_standard_error": 0.26, "methods'_agreement_beyond_0.05_eV": {"on_each_member's_sign": {"agree": 4, "disagree": 1, "too_close_to_tell": 1}, "on_each_pair's_order": {"agree": 12, "disagree": 2, "too_close_to_tell": 1}}}}, "voids": [{"cell": 1, "solution_energy_eV": {"r²SCAN": -0.62, "PBEsol": -0.96, "RPBE": -0.22}, "barrier_eV": {"r²SCAN": 0.64, "PBEsol": 0.59, "RPBE": 0.45}, "top_over_the_element_eV": {"r²SCAN": 0.01, "PBEsol": -0.37, "RPBE": 0.23}, "end_over_start_eV": {"r²SCAN": 0.08, "PBEsol": 0.2, "RPBE": 0.03}, "log10_of_the_hop's_rate_per_s": {"100 °C": {"r²SCAN": 4.3, "PBEsol": 4.9, "RPBE": 6.8, "spread": 2.5}, "400 °C": {"r²SCAN": 8.4, "PBEsol": 8.7, "RPBE": 9.8, "spread": 1.4}}, "in_r²SCAN": {"start's_distance_from_the_void_Å": 0.3, "at_the_start": {"neighbours": {"C": {"count": 1, "shortest_Å": 2.03, "mean_Å": 2.03}, "N": {"count": 3, "shortest_Å": 1.93, "mean_Å": 1.96}, "Ti": {"count": 4, "shortest_Å": 2.77, "mean_Å": 2.94}}, "charge_e": 2.46, "volume_Å³": 4.0, "moment_μB": 0.0, "atoms_near": "N -1.48 -0.46 1.16; N 1.68 -0.79 0.57; N 0.20 1.74 0.99; C -0.56 0.87 -1.75; N -0.24 -2.06 -1.18; C -1.11 2.12 0.87; Ti 2.03 0.80 1.71; C -1.55 1.80 -1.47; Ti 0.92 -0.86 -2.55; Ti -1.58 -2.49 0.30; C -2.72 -0.74 0.99; C -1.98 2.24 -0.19; Ti 1.62 -2.66 -0.56; C -0.14 0.76 -3.15; Ti -0.44 -1.33 2.99; N 0.69 0.46 3.32; Ti 3.40 -0.24 -0.85; Ti -0.72 1.88 2.91"}, "host_atoms_displaced_over_1_Å_at_the_start": {"N": 1}, "rise_in_the_cell's_pressure_on_insertion_GPa": -0.02, "estimated_change_at_a_relaxed_volume_eV": {"solution_energy": 0.0, "barrier": 0.0}, "at_the_top": {"neighbours": {"C": {"count": 1, "shortest_Å": 1.98, "mean_Å": 1.98}, "N": {"count": 2, "shortest_Å": 1.88, "mean_Å": 1.9}, "Ti": {"count": 3, "shortest_Å": 2.63, "mean_Å": 2.7}}, "charge_e": 2.31, "volume_Å³": 5.3, "moment_μB": 0.0, "atoms_near": "N -0.59 1.20 1.33; N 1.00 -1.33 0.96; C -1.34 0.27 -1.42; N 1.78 0.05 -1.81; Ti 1.34 0.21 2.25; Ti 0.11 -1.52 -2.20; C -1.91 1.50 1.24; Ti 2.66 -0.83 -0.38; C -2.38 1.12 -1.08; C -0.95 0.15 -2.82; N -1.03 -2.77 -0.84; C 3.01 0.72 0.84; C -2.81 1.54 0.19; Ti 2.45 2.02 -0.93; N 0.74 2.62 -1.90; Ti 0.83 -3.26 -0.18"}, "moving_most_across_the_top": "the guest", "at_the_end": {"neighbours": {"C": {"count": 1, "shortest_Å": 1.97, "mean_Å": 1.97}, "N": {"count": 3, "shortest_Å": 1.91, "mean_Å": 1.98}, "Ti": {"count": 6, "shortest_Å": 2.73, "mean_Å": 2.93}}, "charge_e": 2.38, "volume_Å³": 4.5, "moment_μB": 0.0}, "jump_Å": 2.09, "neighbours_left_behind": 4, "other_atoms_that_moved_over_1_Å": [], "band": [[0.0, 0.0], [0.1, 0.16], [0.4, 0.28], [1.1, 0.63], [1.5, 0.6], [1.9, 0.36], [2.1, 0.11]], "other_bands'_tops_eV": ["0.63", "1.54 (unfinished)", "1.54 (unfinished)", "2.11 (unfinished)"], "moved_with_spin": false, "rise_in_the_cell's_pressure_from_start_to_top_GPa": 0.24}}, {"cell": 1, "solution_energy_eV": {"r²SCAN": -1.78, "PBEsol": -2.18, "RPBE": -1.55}, "barrier_eV": {"r²SCAN": 1.46, "PBEsol": 1.45, "RPBE": 1.38}, "top_over_the_element_eV": {"r²SCAN": -0.32, "PBEsol": -0.73, "RPBE": -0.17}, "end_over_start_eV": {"r²SCAN": 1.2, "PBEsol": 1.21, "RPBE": 1.25}, "log10_of_the_hop's_rate_per_s": {"100 °C": {"r²SCAN": -6.8, "PBEsol": -6.6, "RPBE": -5.8, "spread": 1.0}, "400 °C": {"r²SCAN": 2.2, "PBEsol": 2.3, "RPBE": 2.8, "spread": 0.6}}, "host_settled_in_another_run_by_eV": {"r²SCAN": 0.27}, "in_r²SCAN": {"start's_distance_from_the_void_Å": 2.3, "at_the_start": {"neighbours": {"C": {"count": 1, "shortest_Å": 2.04, "mean_Å": 2.04}, "N": {"count": 4, "shortest_Å": 1.9, "mean_Å": 1.98}, "Ti": {"count": 4, "shortest_Å": 2.53, "mean_Å": 2.75}}, "charge_e": 2.49, "volume_Å³": 3.7, "moment_μB": 0.0, "atoms_near": "N -1.30 -1.18 -0.72; N -1.20 1.46 0.41; N -0.23 -0.86 1.73; C 1.05 0.11 -1.75; N 1.80 0.93 0.68; Ti 0.64 0.96 2.25; Ti 0.52 -1.94 -1.83; Ti -2.56 0.53 -1.07; N 1.30 1.34 -2.13; Ti -2.15 -1.61 1.23; N 1.40 -2.69 0.04; Ti 3.06 0.96 -0.87; Ti 0.48 -2.71 1.98; Ti -0.90 3.26 0.64"}, "host_atoms_displaced_over_1_Å_at_the_start": {"N": 1, "Ti": 1}, "rise_in_the_cell's_pressure_on_insertion_GPa": 0.91, "estimated_change_at_a_relaxed_volume_eV": {"solution_energy": -0.03, "barrier": -0.02}, "at_the_top": {"neighbours": {"C": {"count": 1, "shortest_Å": 1.92, "mean_Å": 1.92}, "N": {"count": 3, "shortest_Å": 1.84, "mean_Å": 1.92}, "Ti": {"count": 7, "shortest_Å": 2.71, "mean_Å": 2.95}}, "charge_e": 2.48, "volume_Å³": 4.1, "moment_μB": 0.0, "atoms_near": "N -1.54 0.54 0.87; N 1.52 0.00 1.13; C 0.94 -1.02 -1.33; N 1.06 0.30 -1.68; N 0.31 2.50 -0.16; N -1.57 -2.19 -0.26; Ti 0.31 -0.26 2.68; Ti 2.84 -0.07 -0.41; Ti -1.18 2.34 1.24; Ti -2.78 -0.60 -0.55; Ti 1.82 2.10 1.17; N -0.52 -1.97 2.28; Ti 1.45 2.16 -1.61; Ti 0.18 -2.93 -1.20; C -2.46 1.14 -1.89; N 0.43 2.11 2.54; C -1.81 0.58 -2.90"}, "moving_most_across_the_top": "the guest", "at_the_end": {"neighbours": {"C": {"count": 2, "shortest_Å": 2.09, "mean_Å": 2.1}, "N": {"count": 3, "shortest_Å": 1.91, "mean_Å": 1.93}, "Ti": {"count": 4, "shortest_Å": 2.66, "mean_Å": 2.84}}, "charge_e": 2.45, "volume_Å³": 4.0, "moment_μB": 0.0}, "jump_Å": 2.19, "neighbours_left_behind": 6, "other_atoms_that_moved_over_1_Å": [], "band": [[0.0, 0.0], [0.5, 0.59], [1.2, 1.48], [1.6, 1.25], [1.7, 1.24], [1.9, 1.37], [2.2, 1.27]], "band's_warnings": ["neb_end_point"], "other_bands'_tops_eV": ["1.48", "1.48", "1.99", "2.06", "2.07 (unfinished)", "2.26 (unfinished)"], "moved_with_spin": false, "rise_in_the_cell's_pressure_from_start_to_top_GPa": 0.3}}, {"cell": 2, "solution_energy_eV": {"r²SCAN": -0.66, "PBEsol": -0.9, "RPBE": -0.27}, "barrier_eV": {"r²SCAN": 1.69, "PBEsol": 1.71, "RPBE": 1.47}, "top_over_the_element_eV": {"r²SCAN": 1.04, "PBEsol": 0.81, "RPBE": 1.19}, "end_over_start_eV": {"r²SCAN": 0.19, "PBEsol": 0.2, "RPBE": 0.14}, "log10_of_the_hop's_rate_per_s": {"100 °C": {"r²SCAN": -10.0, "PBEsol": -10.2, "RPBE": -6.9, "spread": 3.3}, "400 °C": {"r²SCAN": 0.5, "PBEsol": 0.3, "RPBE": 2.2, "spread": 1.9}}, "in_r²SCAN": {"start's_distance_from_the_void_Å": 1.1, "at_the_start": {"neighbours": {"N": {"count": 4, "shortest_Å": 1.87, "mean_Å": 1.9}, "Ti": {"count": 6, "shortest_Å": 2.75, "mean_Å": 3.04}}, "charge_e": 2.48, "volume_Å³": 4.0, "moment_μB": 0.0, "atoms_near": "N -1.39 1.00 -0.75; N 1.48 1.18 -0.04; N 0.63 -1.43 -1.09; N -0.68 0.47 1.75; C 1.31 1.69 -1.38; Ti 0.48 2.24 1.52; N 2.09 -0.99 1.77; Ti 2.80 -1.13 -0.03; Ti -0.59 1.68 -2.45; Ti 0.76 -0.19 3.00; Ti -2.95 -0.24 -1.02; Ti -0.44 -1.60 -2.75; Ti 1.89 -0.15 -2.73; N -2.16 -2.29 1.13; Ti -2.25 -0.73 2.38; Ti -2.56 2.39 0.05; N -2.18 -1.05 -2.57"}, "host_atoms_displaced_over_1_Å_at_the_start": {"Ti": 1}, "rise_in_the_cell's_pressure_on_insertion_GPa": 0.09, "estimated_change_at_a_relaxed_volume_eV": {"solution_energy": 0.0, "barrier": -0.05}, "at_the_top": {"neighbours": {"C": {"count": 1, "shortest_Å": 2.22, "mean_Å": 2.22}, "N": {"count": 1, "shortest_Å": 1.83, "mean_Å": 1.83}, "Ti": {"count": 5, "shortest_Å": 2.62, "mean_Å": 2.84}}, "charge_e": 0.95, "volume_Å³": 15.5, "moment_μB": 0.0, "cell's_moment_μB": 0.5, "atoms_near": "N -1.06 -0.46 1.42; C -2.06 0.35 0.75; N -1.02 0.79 -2.26; Ti 1.86 -1.73 -0.64; Ti 0.69 0.05 -2.60; Ti -1.89 1.76 -0.86; Ti 0.08 -1.68 2.55; Ti -1.13 1.12 2.68; N 2.52 -0.24 -1.83; N -0.41 3.07 -0.49; N 0.32 2.40 2.14; N 1.52 -2.54 1.45; N -2.31 -1.85 -1.59; N 2.54 2.49 -0.12; N -1.29 -3.01 1.43"}, "moving_most_across_the_top": "the guest", "at_the_end": {"neighbours": {"C": {"count": 1, "shortest_Å": 2.22, "mean_Å": 2.22}, "N": {"count": 3, "shortest_Å": 1.88, "mean_Å": 1.96}, "Ti": {"count": 6, "shortest_Å": 2.58, "mean_Å": 2.86}}, "charge_e": 1.64, "volume_Å³": 9.4, "moment_μB": 0.0}, "jump_Å": 3.35, "neighbours_left_behind": 8, "other_atoms_that_moved_over_1_Å": ["Ti 1.2", "N 1.1"], "band": [[0.0, 0.0], [0.2, 0.34], [0.4, 0.69], [0.4, 0.74], [0.6, 1.01], [1.3, 1.14], [1.5, 1.35], [2.2, 1.77], [3.0, 0.54], [3.3, 0.07], [3.4, 0.22]], "band's_warnings": ["neb_end_point"], "other_bands'_tops_eV": ["1.95", "2.02", "2.05", "2.29 (unfinished)", "3.04 (unfinished)"], "moved_with_spin": false, "rise_in_the_cell's_pressure_from_start_to_top_GPa": 1.24}}, {"cell": 2, "solution_energy_eV": {"r²SCAN": -0.3, "PBEsol": -0.74, "RPBE": 0.12}, "barrier_eV": {"r²SCAN": 0.77, "PBEsol": 0.77, "RPBE": 0.7}, "top_over_the_element_eV": {"r²SCAN": 0.46, "PBEsol": 0.03, "RPBE": 0.82}, "end_over_start_eV": {"r²SCAN": -1.29, "PBEsol": -1.07, "RPBE": -1.16}, "log10_of_the_hop's_rate_per_s": {"100 °C": {"r²SCAN": 2.5, "PBEsol": 2.5, "RPBE": 3.5, "spread": 1.0}, "400 °C": {"r²SCAN": 7.4, "PBEsol": 7.4, "RPBE": 7.9, "spread": 0.5}}, "in_r²SCAN": {"start's_distance_from_the_void_Å": 1.3, "at_the_start": {"neighbours": {"N": {"count": 4, "shortest_Å": 1.88, "mean_Å": 1.95}, "Ti": {"count": 4, "shortest_Å": 2.68, "mean_Å": 2.88}}, "charge_e": 2.44, "volume_Å³": 4.8, "moment_μB": 0.0, "atoms_near": "N -1.29 0.17 -1.35; N -1.06 -0.80 1.44; N 1.25 0.92 1.22; N 1.45 0.16 -1.34; C -2.41 0.84 -0.78; Ti 1.54 2.11 -0.58; Ti 0.59 -0.19 2.78; Ti 2.80 -0.53 0.51; Ti -2.46 -1.85 0.30; N 1.76 -1.77 1.89; C -2.19 2.24 -0.75; Ti -0.16 -2.63 2.16; N 0.02 2.48 -2.44; N -3.48 0.07 -0.34; Ti 2.17 -1.49 -2.46"}, "host_atoms_displaced_over_1_Å_at_the_start": {}, "rise_in_the_cell's_pressure_on_insertion_GPa": -0.8, "estimated_change_at_a_relaxed_volume_eV": {"solution_energy": -0.02, "barrier": 0.01}, "at_the_top": {"neighbours": {"C": {"count": 2, "shortest_Å": 2.04, "mean_Å": 2.12}, "N": {"count": 3, "shortest_Å": 1.87, "mean_Å": 2.05}, "Ti": {"count": 4, "shortest_Å": 2.74, "mean_Å": 2.89}}, "charge_e": 2.36, "volume_Å³": 4.8, "moment_μB": 0.0, "atoms_near": "N 1.75 -0.42 0.51; C -1.36 0.90 -1.23; N -0.39 -1.12 -1.74; N -1.03 1.08 1.57; C -1.65 -0.55 -1.35; N 1.36 2.32 -0.49; Ti 2.33 0.69 -1.28; N -0.66 -2.29 1.36; Ti 1.30 -1.48 2.02; Ti -1.44 -0.63 2.45; C -1.96 2.15 -0.93; N -2.65 -1.36 -0.84; Ti -0.06 2.48 -1.87; C -0.87 2.39 1.80; N 0.90 1.10 -2.97; Ti -0.90 0.05 -3.28; Ti -2.82 2.03 0.91"}, "moving_most_across_the_top": "the guest", "at_the_end": {"neighbours": {"N": {"count": 4, "shortest_Å": 1.89, "mean_Å": 1.91}, "Ti": {"count": 6, "shortest_Å": 2.72, "mean_Å": 2.98}}, "charge_e": 2.49, "volume_Å³": 3.9, "moment_μB": 0.0}, "jump_Å": 3.02, "neighbours_left_behind": 5, "other_atoms_that_moved_over_1_Å": [], "band": [[0.0, 0.0], [0.7, 0.3], [1.1, 0.32], [1.7, 0.8], [2.1, 0.17], [2.6, -0.53], [3.0, -1.13], [3.0, -1.25]], "other_bands'_tops_eV": ["0.81", "0.85", "1.23 (unfinished)"], "moved_with_spin": false, "rise_in_the_cell's_pressure_from_start_to_top_GPa": 0.35}}, {"cell": 3, "took_the_site_of_a_host_atom": "Ti", "doubts": ["Some of these results are doubtful; see the notes after them."], "solution_energy_eV": {"r²SCAN": -0.75, "PBEsol": -1.18, "RPBE": -0.6}, "barrier_eV": {"r²SCAN": 1.97, "PBEsol": 1.82, "RPBE": 1.87}, "top_over_the_element_eV": {"r²SCAN": 1.22, "PBEsol": 0.64, "RPBE": 1.26}, "end_over_start_eV": {"r²SCAN": 1.94, "PBEsol": 1.82, "RPBE": 1.73}, "log10_of_the_hop's_rate_per_s": {"100 °C": {"r²SCAN": -13.8, "PBEsol": -11.7, "RPBE": -12.3, "spread": 2.1}, "400 °C": {"r²SCAN": -1.6, "PBEsol": -0.5, "RPBE": -0.8, "spread": 1.1}}, "in_r²SCAN": {"start's_distance_from_the_void_Å": 2.3, "at_the_start": {"neighbours": {"N": {"count": 5, "shortest_Å": 1.84, "mean_Å": 2.02}, "Ti": {"count": 5, "shortest_Å": 2.63, "mean_Å": 2.86}}, "charge_e": 2.49, "volume_Å³": 3.9, "moment_μB": 0.0, "atoms_near": "N 1.28 -0.90 -0.98; N -1.47 -1.13 0.52; N -0.39 1.81 0.73; N 1.06 -0.23 1.78; N -1.29 0.45 -1.79; Ti -1.76 1.85 -0.62; Ti -0.51 -1.32 2.29; Ti 1.79 -2.08 0.61; Ti -0.02 -0.30 -3.04; Ti 0.92 1.81 2.38; N -0.72 -2.08 -2.48; N 0.27 -2.95 1.55; Ti -2.48 -1.46 -1.92; Ti -3.35 -0.43 0.88; Ti -1.98 1.98 2.22"}, "host_atoms_displaced_over_1_Å_at_the_start": {"Ti": 1}, "rise_in_the_cell's_pressure_on_insertion_GPa": 1.08, "estimated_change_at_a_relaxed_volume_eV": {"solution_energy": -0.03, "barrier": 0.02}, "at_the_top": {"neighbours": {"C": {"count": 1, "shortest_Å": 2.15, "mean_Å": 2.15}, "N": {"count": 3, "shortest_Å": 1.84, "mean_Å": 2.03}, "Ti": {"count": 6, "shortest_Å": 2.89, "mean_Å": 2.99}}, "charge_e": 2.25, "volume_Å³": 5.9, "moment_μB": 0.0, "atoms_near": "N -0.41 -1.65 -0.70; N -0.16 1.78 -0.84; C 2.14 0.11 -0.12; N 1.76 0.07 -1.42; N -0.69 -1.34 2.02; N -2.32 0.68 1.12; Ti 1.22 -1.91 -1.79; Ti -1.70 2.33 0.27; Ti -0.97 0.63 2.69; Ti 0.62 1.13 -2.70; Ti 1.92 2.39 -0.55; Ti -0.18 -3.03 0.77; N -0.63 2.52 1.95; N -0.53 -0.28 -3.45; Ti -3.52 0.16 -0.32"}, "moving_most_across_the_top": "the guest", "at_the_end": {"neighbours": {"C": {"count": 1, "shortest_Å": 2.14, "mean_Å": 2.14}, "N": {"count": 3, "shortest_Å": 1.83, "mean_Å": 1.97}, "Ti": {"count": 6, "shortest_Å": 2.92, "mean_Å": 3.0}}, "charge_e": 2.01, "volume_Å³": 7.8, "moment_μB": 0.0}, "jump_Å": 2.65, "neighbours_left_behind": 8, "other_atoms_that_moved_over_1_Å": [], "band": [[0.0, 0.0], [0.4, 0.39], [0.9, 1.1], [1.3, 1.71], [1.6, 1.64], [2.0, 1.89], [2.3, 1.96], [2.6, 1.9]], "other_bands'_tops_eV": ["1.96", "2.10 (unfinished)", "2.28 (unfinished)", "2.28 (unfinished)"], "moved_with_spin": false, "rise_in_the_cell's_pressure_from_start_to_top_GPa": -0.43}, "notes_on_the_results": {"doubts": ["The end lies under 0.05 eV below the top, on the band or in the single points, so the guest may fall straight back."]}}, {"cell": 3, "solution_energy_eV": {"r²SCAN": -0.65, "PBEsol": -0.86, "RPBE": -0.6}, "barrier_eV": {"r²SCAN": 1.77, "PBEsol": 1.5, "RPBE": 1.72}, "top_over_the_element_eV": {"r²SCAN": 1.11, "PBEsol": 0.65, "RPBE": 1.12}, "end_over_start_eV": {"r²SCAN": 1.2, "PBEsol": 0.91, "RPBE": 1.17}, "log10_of_the_hop's_rate_per_s": {"100 °C": {"r²SCAN": -11.0, "PBEsol": -7.4, "RPBE": -10.4, "spread": 3.6}, "400 °C": {"r²SCAN": -0.1, "PBEsol": 1.9, "RPBE": 0.3, "spread": 2.0}}, "in_r²SCAN": {"start's_distance_from_the_void_Å": 3.5, "at_the_start": {"neighbours": {"N": {"count": 4, "shortest_Å": 1.85, "mean_Å": 1.86}, "Ti": {"count": 6, "shortest_Å": 2.66, "mean_Å": 3.03}}, "charge_e": 2.5, "volume_Å³": 3.9, "moment_μB": 0.0, "atoms_near": "N 0.14 0.31 -1.82; N -0.33 0.99 1.54; N 1.66 -0.42 0.73; N -0.67 -1.71 0.46; C 2.07 -1.49 0.02; Ti -0.94 -0.97 2.29; Ti -1.69 0.69 -2.38; N -2.82 0.16 -1.03; C -1.28 1.51 2.33; Ti 0.37 -2.98 -0.65; Ti -2.69 -1.50 0.00; Ti 1.84 0.68 2.47; Ti 1.81 1.32 -2.34; C -2.93 -0.36 1.78; Ti 0.19 -1.13 -3.32"}, "host_atoms_displaced_over_1_Å_at_the_start": {"N": 1, "Ti": 4}, "rise_in_the_cell's_pressure_on_insertion_GPa": 2.15, "estimated_change_at_a_relaxed_volume_eV": {"solution_energy": -0.12, "barrier": 0.08}, "at_the_top": {"neighbours": {"C": {"count": 1, "shortest_Å": 2.05, "mean_Å": 2.05}, "N": {"count": 2, "shortest_Å": 1.86, "mean_Å": 1.88}, "Ti": {"count": 2, "shortest_Å": 2.65, "mean_Å": 2.94}}, "charge_e": 2.4, "volume_Å³": 5.2, "moment_μB": 0.0, "atoms_near": "N 0.86 -0.25 1.63; N -1.27 -1.19 -0.78; C -0.91 1.84 0.03; N -1.59 1.34 1.14; N 1.39 -1.03 -1.86; C -0.02 0.01 2.64; Ti -0.41 -0.85 -2.48; N -0.33 1.03 -2.75; C -1.43 -1.98 1.92; Ti 0.83 -2.26 2.15; Ti -1.20 -3.04 0.15; C -0.99 -1.00 2.96; N 2.76 1.52 -1.23; Ti -2.09 1.61 -2.14; Ti -0.21 2.82 1.92; Ti -3.31 -1.13 -0.42; N 0.04 1.19 3.35"}, "moving_most_across_the_top": "the guest", "at_the_end": {"neighbours": {"C": {"count": 2, "shortest_Å": 2.03, "mean_Å": 2.18}, "N": {"count": 3, "shortest_Å": 1.84, "mean_Å": 1.89}, "Ti": {"count": 4, "shortest_Å": 2.84, "mean_Å": 2.96}}, "charge_e": 2.47, "volume_Å³": 4.3, "moment_μB": 0.0}, "jump_Å": 2.45, "neighbours_left_behind": 6, "other_atoms_that_moved_over_1_Å": [], "band": [[0.0, 0.0], [0.5, 0.5], [1.0, 1.27], [1.7, 1.63], [2.1, 1.73], [2.4, 1.41], [2.5, 1.18]], "other_bands'_tops_eV": ["2.00 (unfinished)", "2.32 (unfinished)", "2.73 (unfinished)"], "moved_with_spin": false, "rise_in_the_cell's_pressure_from_start_to_top_GPa": -0.93}}], "run_times": ["a search for paths on the learned potential PET-MAD-S 1.6 (121 atoms): 5,790 s on 16 vCPUs (Intel Xeon).", "r²SCAN relaxations and elastic bands in our DFT code, for a guest in a void, 13 runs (121 atoms): 37 to 116 s each on one H200.", "searches for saddles and their ends with a learned potential, and not DFT, 6 runs (121 atoms): 57 to 94 s each on one shared H100.", "searches for lower electronic states, and single points in r²SCAN, PBEsol and RPBE, in our DFT code, 9 runs (120 to 121 atoms): 31 to 96 s each on one H200.", "a search for paths on the learned potential PET-MAD-S 1.6 (121 atoms): 1,569 s on 4 vCPUs (Intel Xeon).", "r²SCAN relaxation of an element's crystal in our DFT code (1 atoms): 6 s on 8 vCPUs (AMD EPYC).", "PBEsol relaxation of an element's crystal in our DFT code (1 atoms): 5 s on 8 vCPUs (AMD EPYC).", "RPBE relaxation of an element's crystal in our DFT code (1 atoms): 6 s on 8 vCPUs (AMD EPYC)."]}